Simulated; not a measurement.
{"formula": "MnF2", "space_group": "P4_2/mnm", "property": "the elastic constants, and the bulk, shear and Young's moduli, in a hybrid", "method": {"name": "small strains in a hybrid, starting from the crystal as relaxed in HSEsol", "program": "dft", "run_in": "HSEsol", "as_run": ["The DFT code strained the relaxed crystal in HSEsol. Its stresses aren't corrected for its coarse k-mesh, since r²SCAN may not hold this insulator's state."], "in_general": "The crystal is strained slightly along each independent direction, in the hybrid that relaxed it and its own magnetic order. Each cell's atoms are relaxed on a coarse k-mesh, and r²SCAN's change of stress on a fine one corrects for that, except in a magnetic or correlated insulator, or where a strain nearly closes r²SCAN's gap. The moduli are Hill's means at 0 K. The DFT code relaxes the crystal and each strained cell's atoms, and gives the stresses. Our own scripts combine them and fit the constants."}, "caution": "Some of these results are doubtful; see the notes after them.", "structure": {"cell": {"a": 4.841, "c": 3.276}, "sites": [["Mn", "2a", 0, 0, 0], ["F", "4f", 0.3044, 0.3044, 0]], "relaxed_in": "HSEsol", "starting_structure": "a measured one from the Crystallography Open Database"}, "values": {"bulk_modulus_in_GPa": 99, "shear_modulus_in_GPa": 31, "Young's_modulus_in_GPa": 84}, "notes_on_the_results": {"notes": ["The DFT code strained the relaxed crystal in HSEsol. Its stresses aren't corrected for its coarse k-mesh, since r²SCAN may not hold this insulator's state.", "Elastic constants in GPa (atoms relaxed under strains of about 1%, x along a and y in the plane of a and b): C₁₁ = 112, C₁₂ = 90.2, C₁₃ = 80.4, C₃₃ = 177, C₄₄ = 30.0, C₆₆ = 75.1.", "A polycrystal, by Hill's mean: bulk modulus 98.8 GPa, shear modulus 31.1 GPa, Young's modulus 84.4 GPa, Poisson's ratio 0.36. The crystal is so anisotropic that the mean is only a rough guide, since Reuss's and Voigt's bounds put the shear modulus between 25.1 and 37.0 GPa."]}, "run_times": {"this_calculation": ["HSEsol relaxation in a fixed cell for the elastic constants, 5 runs (6 atoms, 64 k-points, spin-polarised): from 46 s (3 steps) to 2.1 min (5 steps) on 16 vCPUs (AMD EPYC), summing to 7.1 min."]}}